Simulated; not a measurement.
{"formula": "CaZrWO6", "space_group": "P-31c", "property": "effective masses", "method": {"name": "r²SCAN without spin–orbit coupling or phonons, as the bare bands' conductivity masses, averaged over each edge's carriers at 300 K", "program": "The DFT code and BoltzTraP2 26.3.1"}, "notes": ["A carrier's mass is the harmonic mean over directions.", "The distance to the next band is the least at one k-point, among the states within 0.1 eV of the edge.", "A density-of-states mass gives the effective density of states at 300 K, and can lie under the conductivity mass where a band isn't parabolic.", "Spin–orbit coupling on its heavy atoms can change the masses markedly.", "The remaining notes are on the crystal's structure and ground state.", "In a wide-gap oxide of Ti, V, Nb, Ta, Mo or W, the gap in r²SCAN is typically 0 to 15% below the measured edge of absorption, by our tests."], "caution": "Some of these results are doubtful; see the notes after them.", "values": {"electron_mass_mₑ": 4.6, "electron_masses_by_direction_mₑ": {"in the ab plane": 4.3, "along c": 5.1}, "electron_density_of_states_mass_mₑ": 3.5, "effective_density_of_conduction_states_at_300_K_per_cm3": 1.7e+20, "conduction_bottom_at": "Γ", "distance_to_the_next_conduction_band_eV": 0.02, "hole_mass_mₑ": 5.0, "hole_masses_by_direction_mₑ": {"in the ab plane": 4.4, "along c": 6.7}, "hole_density_of_states_mass_mₑ": 11, "effective_density_of_valence_states_at_300_K_per_cm3": 9e+20, "valence_top_at": "M", "distance_to_the_next_valence_band_eV": 0.0}, "structure": {"cell": {"a": 5.34, "c": 9.803}, "sites": [["Ca", "2b", 0, 0, 0], ["Zr", "2c", "1/3", "2/3", 0.25], ["W", "2d", "2/3", "1/3", 0.25], ["O", "12i", 0.0238, 0.3787, 0.641]], "relaxed_in": "r²SCAN", "starting_structure": "a calculated one from the Alexandria database"}, "ground_state": {"method": "r²SCAN", "program": "dft", "energy_above_hull_meV_per_atom": 109, "magnetic_order": "none"}, "notes_on_the_results": {"on_the_method": {"known_error": "We have no test on bands as narrow as its electrons' and holes', whose masses depend strongly on the functional, and whose real carriers often hop as small polarons."}}, "run_times": {"this_property": ["r²SCAN single point with band energies (18 atoms, 48 k-points, bands at 40 k-points): 18 s on 4 vCPUs (AMD EPYC).", "r²SCAN single point with band energies, 4 runs (18 atoms, 48 k-points): from 10 s (bands at 50 k-points) to 28 s (bands at 320 k-points) on 16 vCPUs (AMD EPYC), summing to 81 s.", "BoltzTraP2, band interpolation and Boltzmann transport (18 atoms, 15 bands, 283 irreducible k-points): 14 s on 4 vCPUs (AMD EPYC).", "Together these used 24 vCPU-minutes."]}}